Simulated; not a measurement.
{"formula": "AgAsS2", "space_group": "P2_1", "property": "electric field gradients and quadrupole couplings", "method": {"name": "r²SCAN", "program": "dft", "known_error": "In our tests on 74 crystals, 83 quadrupole couplings of various elements lay typically 10% from the measured ones, and within 25% four times in five, though small ones can be far off."}, "notes": ["The gradients are for atoms at rest. Vzz is the tensor's principal value of largest size. A coupling is the size of eQVzz/h, for the isotope's tabulated quadrupole moment Q (Stone, IAEA, INDC(NDS)-0833, 2021). A site's number counts its element's sites in the structure's order.", "The remaining notes are on the crystal's structure and ground state.", "r²SCAN puts Cu's and Ag's filled d levels too high, so such a compound's gap is typically 0.6 to 1.1 eV too narrow, and can close."], "caution": "Some of these results are doubtful; see the notes after them.", "values": {"sites": {"Ag": {"Vzz_1e21_V_per_m2": 8.69, "asymmetry": 0.92}, "As": {"Vzz_1e21_V_per_m2": -17.9, "asymmetry": 0.41, "Vzz_axis": "at 43° to its shortest bond (to S)", "isotope": "75As", "quadrupole_coupling_size_MHz": 135, "highest_NQR_line_MHz": 69.2}, "S1": {"Vzz_1e21_V_per_m2": -15.4, "asymmetry": 0.53, "isotope": "33S", "quadrupole_coupling_size_MHz": 25.8, "highest_NQR_line_MHz": 13.5}, "S2": {"Vzz_1e21_V_per_m2": 13.6, "asymmetry": 0.36, "isotope": "33S", "quadrupole_coupling_size_MHz": 22.8, "highest_NQR_line_MHz": 11.6}}}, "structure": {"cell": {"a": 5.248, "b": 4.359, "c": 7.577, "beta": 91.95}, "sites": [["Ag", "2a", 0.1497, 0, 0.1036], ["As", "2a", 0.2792, -0.0091, 0.6134], ["S", "2a", 0.2989, 0.636, 0.3797], ["S", "2a", 0.3037, 0.6821, 0.8473]], "relaxed_in": "r²SCAN", "starting_structure": "a calculated one from the Alexandria database"}, "ground_state": {"method": "r²SCAN", "program": "dft", "energy_above_hull_meV_per_atom": 30, "magnetic_order": "none"}, "notes_on_the_results": {"notes": ["By Löwdin's projections, As's p orbital along the axis of Vzz holds 1.08 electrons, and the two across it 0.82 each on average. These counts move charge from anions to cations, so they compare only between sites with like neighbours, and to about 0.03 electron. In our tests such counts followed large changes of a gradient, but not always those of about 10%.", "Where the asymmetry is near 1, Vzz's sign and axis say little.", "The remaining notes are on the crystal's structure and ground state.", "The crystal lies 30 meV per atom above another structure of this formula, a measured one (COD 9008166) in space group R-3."]}, "run_times": {"this_property": ["r²SCAN single point with electric field gradients (8 atoms, 224 k-points): 14 s on 4 vCPUs (Intel Xeon).", "r²SCAN single point (8 atoms, 224 k-points): 20 s on 4 vCPUs (Intel Xeon).", "Together these used 2.3 vCPU-minutes."]}}